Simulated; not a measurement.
{"formula": "LiTl2SnBr5", "space_group": "Cmc2_1", "property": "orbital make-up of the electronic states", "method": {"name": "r²SCAN+rVV10, with Löwdin's projections of the states", "program": "our DFT code", "known_error": "In our tests on 61 crystals, our DFT code and VASP agreed within 0.05 eV on a centre and 1 point on a share nine times in ten, but another choice of orbitals often changes a share by 10 to 60% of itself, and typically moves a centre by 0.1 eV, or by 0.3 for an early metal's d and 0.7 for a metal's p."}, "notes": ["Our DFT code projects the states on free atoms' orbitals, made orthogonal by Löwdin's method, and our own script averages over energy, so counts and shares are approximate.", "A shell's centre is the mean energy of the middle 80% of its filled states, over all its element's atoms, and its marks are the means around their 10% and 90% points. Its count includes its share of the bonds, so a formally empty shell has one too.", "Energies are from the valence-band top, and states are counted down to −17 eV. A shell may have gaps between its marks, so its centre is a mean and needn't be a level. Weight in a distant band can pull a mark far out, and the centre too.", "The shares of the highest filled and the lowest empty state are means over any states that are degenerate with them. Those within 0.3 eV can differ, since a flatter band nearby can outweigh that state.", "The rest of the states lies in shells that aren't named, such as most elements' outer s, or in no orbital, as between the atoms. Most metals' empty p shells aren't projected on, so their neighbours' counts and shares take in part of that weight.", "These states are calculated without spin–orbit coupling, which would split Br 4p, Sn 5p and Tl 6p.", "The remaining notes are on the crystal's structure and ground state.", "Without spin–orbit coupling, the gap in r²SCAN+rVV10 of a halide of Tl or Pb is typically about 10% too narrow.", "With spin–orbit coupling a gap in r²SCAN+rVV10 is usually too narrow, so it needn't be nearer the real one than the gap without."], "caution": "The crystal's structure or ground state is in some doubt; see the notes after the results.", "values": {"filled_shells": {"Tl 6s": {"electrons_per_atom": 2.0, "centre_eV": -3.61, "lower_mark_eV": -4.9, "upper_mark_eV": -0.6}, "Tl 6p": {"electrons_per_atom": 0.8, "centre_eV": null, "lower_mark_eV": null, "upper_mark_eV": -1.2}, "Sn 5s": {"electrons_per_atom": 1.9, "centre_eV": -4.94, "lower_mark_eV": -6.9, "upper_mark_eV": -0.3}, "Sn 5p": {"electrons_per_atom": 1.5, "centre_eV": null, "lower_mark_eV": null, "upper_mark_eV": -1.8}, "Br 4p": {"electrons_per_atom": 5.4, "centre_eV": -2.02, "lower_mark_eV": -3.7, "upper_mark_eV": -0.8}}, "shares_within_0.3_eV_of_the_valence_band_top_percent": {"Br 4p": 67, "Sn 5s": 19, "Tl 6s": 9, "Sn 5p": 2, "Tl 6p": 1, "the rest": 1}, "shares_within_0.3_eV_of_the_conduction_band_bottom_percent": {"Sn 5p": 60, "Tl 6p": 20, "Br 4p": 8, "Tl 6s": 1, "the rest": 12}, "shares_of_the_highest_filled_state_percent": {"Br 4p": 69, "Tl 6s": 15, "Sn 5s": 14, "Tl 6p": 1, "Sn 5p": 1, "the rest": 1}, "shares_of_the_lowest_empty_state_percent": {"Sn 5p": 60, "Tl 6p": 23, "Br 4p": 3, "Tl 6s": 1, "the rest": 12}}, "structure": {"cell": {"a": 4.392, "b": 18.762, "c": 13.461}, "sites": [["Li", "4a", 0, 0.0399, 0], ["Tl", "4a", 0, 0.3731, 0.0823], ["Tl", "4a", 0, 0.3979, 0.7311], ["Sn", "4a", 0, 0.3111, 0.3773], ["Br", "4a", 0, 0.0145, 0.6678], ["Br", "4a", 0, 0.166, 0.4045], ["Br", "4a", 0, 0.1769, 0.0314], ["Br", "4a", 0, 0.2156, 0.7325], ["Br", "4a", 0, 0.4886, 0.4192]], "relaxed_in": "r²SCAN+rVV10", "starting_structure": "a calculated one from the Alexandria database"}, "ground_state": {"method": "r²SCAN+rVV10", "program": "our DFT code", "energy_above_hull_meV_per_atom": 18, "magnetic_order": "none"}, "notes_on_the_results": {"notes": ["Part of Tl 6p lies far down, among the s bands, which pull its lower mark down to −14.3 eV, and can pull its centre too, which comes out at −4.37 eV, so neither is given as a value.", "Part of Sn 5p lies far down, among the s bands, which pull its lower mark down to −13.2 eV, and can pull its centre too, which comes out at −3.89 eV, so neither is given as a value.", "The remaining notes are on the crystal's structure and ground state.", "The crystal's relaxation moved far from the starting structure."]}, "run_times": {"this_property": ["Our DFT code, r²SCAN+rVV10 single point with density of states (18 atoms, 108 k-points, 845-point k-mesh for the density of states): 2.4 min on 16 vCPUs (Intel Xeon)."]}}